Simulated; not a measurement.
{"formula": "K2Ag3F8", "space_group": "P4/mmm", "property": "orbital make-up of the electronic states", "method": {"name": "r²SCAN, with Löwdin's projections of the states", "program": "our DFT code", "known_error": "In our tests on 61 crystals, our DFT code and VASP agreed within 0.05 eV on a centre and 1 point on a share nine times in ten, but another choice of orbitals often changes a share by 10 to 60% of itself, and typically moves a centre by 0.1 eV, or by 0.3 for an early metal's d and 0.7 for a metal's p."}, "notes": ["Our DFT code projects the states on free atoms' orbitals, made orthogonal by Löwdin's method, and our own script averages over energy, so counts and shares are approximate.", "A shell's centre is the mean energy of the middle 80% of its filled states, over all its element's atoms, and its marks are the means around their 10% and 90% points. Its count includes its share of the bonds, so a formally empty shell has one too.", "What a shell has below the lowest energy that is counted, as in the 2s bands of N, O and F, is left out, so its count can be short.", "Energies are from the Fermi level, and states are counted down to −12 eV, or −17 for K 3p. A shell may have gaps between its marks, so its centre is a mean and needn't be a level. Weight in a distant band can pull a mark far out, and the centre too.", "Densities of states are of both spins, and are converged to about 5%, except beside narrow peaks and in dips. Those at the Fermi level are averaged over about 0.1 eV, so beside a steep edge they take in its tail.", "The empty d shell of K isn't projected on, though those of Ca, Sr and Ba are. So the other atoms' figures take in part of that weight, and can read up to about a fifth higher than they would beside one of those three.", "The rest of the states lies in shells that aren't named, such as most elements' outer s, or in no orbital, as between the atoms. Most metals' empty p shells aren't projected on, so their neighbours' counts and shares take in part of that weight.", "The remaining notes are on the crystal's structure and ground state.", "Without a U, r²SCAN can turn an insulating oxide or halide with moments into a metal.", "r²SCAN can give a metal moments that are too large, or that the real one lacks, and can choose the wrong order."], "caution": "The crystal's structure or ground state is in some doubt; see the notes after the results.", "values": {"filled_shells": {"K 3p": {"electrons_per_atom": 6.0, "centre_eV": -11.98, "lower_mark_eV": -12.0, "upper_mark_eV": -11.9}, "Ag 4d": {"electrons_per_atom": 9.3, "centre_eV": -3.04, "lower_mark_eV": -5.6, "upper_mark_eV": -1.2}, "F 2p": {"electrons_per_atom": 5.7, "centre_eV": -3.73, "lower_mark_eV": -5.8, "upper_mark_eV": -1.9}}, "states_at_the_fermi_level_per_eV_per_atom": 0.25, "mean_states_per_eV_per_atom_in_ranges_from_the_fermi_level": {"−1.5 to 0 eV": 0.28, "−0.3 to 0 eV": 0.24, "0 to 0.3 eV": 0.29, "0 to 1.5 eV": 0.15}, "shares_at_the_fermi_level_percent": {"Ag 4d": 56, "F 2p": 40, "the rest": 3}, "states_at_the_fermi_level_per_eV_per_atom_of_its_element": {"Ag 4d": 0.61, "F 2p": 0.17}}, "structure": {"cell": {"a": 4.23, "c": 11.621}, "sites": [["K", "2g", 0, 0, 0.1988], ["Ag", "1c", 0.5, 0.5, 0], ["Ag", "2h", 0.5, 0.5, 0.3778], ["F", "2f", 0, 0.5, 0], ["F", "2h", 0.5, 0.5, 0.1792], ["F", "4i", 0, 0.5, 0.3627]], "relaxed_in": "r²SCAN", "starting_structure": "a calculated one from the Alexandria database"}, "ground_state": {"method": "r²SCAN", "program": "our DFT code", "energy_above_hull_meV_per_atom": 25, "magnetic_order": "antiferromagnetic", "kind_of_order_is_decided_in_this_method": false}, "notes_on_the_results": {"notes": ["Within 1.5 eV of the Fermi level the density of states, per eV and atom and averaged over about 0.1 eV, is highest (0.65) at the lower end of that range. Within 1.5 eV of the Fermi level it is lowest (0.000) at the upper end of that range.", "The remaining notes are on the crystal's structure and ground state.", "The magnetic order is undecided, since the lowest states are too close to rank with confidence."]}, "run_times": {"this_property": ["Our DFT code, r²SCAN single point with density of states (26 atoms, 6×6×6 k-mesh, 12×12×12 k-mesh for the density of states, spin-polarised): 91 s on 16 vCPUs (AMD EPYC)."]}}